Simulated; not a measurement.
{"formula": "SrCoIn5", "space_group": "P4/mmm", "property": "electric field gradients and quadrupole couplings", "method": {"name": "r²SCAN", "program": "dft", "known_error": "In our tests on 74 crystals, none a known magnet or with a U, 83 quadrupole couplings lay typically 10% from the measured ones, but small ones can be far off, and in four salts with nearly degenerate d orbitals Fe's Mössbauer splittings were mostly 1.6 to 3 times too large."}, "notes": ["The gradients are for atoms at rest. Vzz is the tensor's principal value of largest size. A coupling is the size of eQVzz/h, for the isotope's tabulated quadrupole moment Q (Stone, IAEA, INDC(NDS)-0833, 2021). A site's number counts its element's sites in the structure's order.", "Spin–orbit coupling is left out, which can move the gradients at and beside In. In our tests it moved some heavy elements' by next to nothing, and Bi's in Bi₂Se₃ by over half.", "The gradients are those of the magnetic state, whose order, uneven filling of the orbitals or slight distortion can give a site a gradient or an asymmetry that the structure's symmetry forbids. Where it makes a site's atoms differ, the largest is given. An NQR line leaves out the hyperfine field of that order, which would split it.", "The remaining notes are on the crystal's structure and ground state.", "r²SCAN puts the magnetic metals Cr, Fe and Co too low in energy beside many of their compounds, so one that has been made can seem unstable, most of all where that element is among its competing phases."], "caution": "Some of these results are doubtful; see the notes after them.", "structure": {"cell": {"a": 4.667, "c": 7.676}, "sites": [["Sr", "1a", 0, 0, 0], ["Co", "1b", 0, 0, 0.5], ["In", "1c", 0.5, 0.5, 0], ["In", "4i", 0, 0.5, 0.3118]], "relaxed_in": "r²SCAN", "starting_structure": "a calculated one from the Alexandria database"}, "values": {"sites": {"Sr": {"Vzz_1e21_V_per_m2": 1.27, "asymmetry": 0.0, "isotope": "87Sr", "quadrupole_coupling_size_MHz": 9.37, "highest_NQR_line_MHz": 1.56}, "Co": {"Vzz_1e21_V_per_m2": 0.08, "asymmetry": 0.0, "isotope": "59Co", "quadrupole_coupling_size_MHz": 0.768, "highest_NQR_line_MHz": 0.164}, "In1": {"Vzz_1e21_V_per_m2": 6.28, "asymmetry": 0.0, "Vzz_axis": "along c", "isotope": "115In", "quadrupole_coupling_size_MHz": 117, "highest_NQR_line_MHz": 19.5}, "In2": {"Vzz_1e21_V_per_m2": 17.0, "asymmetry": 0.49, "Vzz_axis": "at right angles to c", "isotope": "115In", "quadrupole_coupling_size_MHz": 317, "highest_NQR_line_MHz": 51.8}}}, "ground_state": {"method": "r²SCAN", "program": "dft", "energy_above_hull_meV_per_atom": 89, "magnetic_order": "antiferromagnetic"}, "notes_on_the_results": {"notes": ["By Löwdin's projections, In1's p orbital along the axis of Vzz holds 0.59 electrons, and the two across it 0.67 each on average; In2's p orbital along the axis of Vzz holds 0.51 electrons, and the two across it 0.73 each on average. These counts move charge from anions to cations, so they compare only between sites with like neighbours, and to about 0.03 electron. In our tests such counts followed large changes of a gradient, but not always those of about 10%.", "At Sr and Co, a coarser mesh of k-points may change the gradient by up to a quarter, or by 0.04 × 10²¹ V/m² where it is small.", "The remaining notes are on the crystal's structure and ground state.", "Only some starts reach its moments, and DFT often gives such a metal moments that the real one lacks, so this one's may not be real."]}, "run_times": {"this_property": ["r²SCAN single point with electric field gradients, 2 runs (14 atoms, spin-polarised): 23 s (256 k-points) and 40 s (588 k-points) on 16 vCPUs (AMD EPYC).", "r²SCAN single point (14 atoms, 256 k-points, spin-polarised): 29 s on 16 vCPUs (AMD EPYC).", "Together these used 25 vCPU-minutes."]}}